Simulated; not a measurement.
{"series": "Ni in place of Pt at the dislocations of Pt", "what_changes": "the dislocation", "about": "These values are gathered from the members' own records, and the series may have further members that aren't given here. A pair of members is compared in the methods that have both. The methods disagree on it if two put it in opposite orders, each by more than any stated margin, and it's otherwise too close to tell if one is within that margin. Signs are counted likewise. A percentage is null where the mean size is within the margin. Agreement between methods doesn't show that they're right.", "quantities": [{"quantity": "the binding energy at the best place found, in eV (positive for attraction)", "methods_and_checks": ["Plane-wave PAW DFT, on periodic arrays of dislocations 1 to 4 nm apart. PBEsol relaxed the structures, or RPBE those of Fe, Co and Ni, and the other methods are single points. This kind of calculation narrowly missed its check against measurements. r²SCAN gave 9 of 13 bindings within a factor of 1.5 (median error 18%), while H in Al, N in Fe, O in Ta and Ag in Al were 36 to 70% too weak. Differences between like cases had 13 of 16 signs right, but a median error of 53%, where 50% was allowed. That covers only the hosts Al, Fe, Ni, Cu, Ag, Ta and W."], "members": [{"member": "1/2⟨110⟩ edge dislocation", "note": "Its record lists doubts.", "PBEsol": 0.12, "r²SCAN": 0.02, "RPBE": 0.06}, {"member": "1/2⟨110⟩ 60° dislocation", "note": "Its record lists doubts.", "PBEsol": 0.12, "r²SCAN": 0.05, "RPBE": 0.07}], "agreement": {"margin": 0.03, "all methods": {"on_each_member's_sign": {"agree": 1, "disagree": 0, "too_close_to_tell": 1}, "on_each_pair's_order": {"agree": 0, "disagree": 0, "too_close_to_tell": 1}}, "r²SCAN against PBEsol": {"on_each_member's_sign": {"agree": 1, "disagree": 0, "too_close_to_tell": 1}, "on_each_pair's_order": {"agree": 0, "disagree": 0, "too_close_to_tell": 1}, "mean_difference": -0.085, "mean_absolute_difference_as_percent_of_the_mean_size": 70.8, "mean_absolute_difference_in_changes_between_members_as_percent_of_their_mean_size": null}, "RPBE against PBEsol": {"on_each_member's_sign": {"agree": 2, "disagree": 0}, "on_each_pair's_order": {"agree": 0, "disagree": 0, "too_close_to_tell": 1}, "mean_difference": -0.055, "mean_absolute_difference_as_percent_of_the_mean_size": 45.8, "mean_absolute_difference_in_changes_between_members_as_percent_of_their_mean_size": null}}}]}